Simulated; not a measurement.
{"step": "Zr(MeCp)* → Zr(cyclo[C(CH3)CHCCHCH])* + H*", "abbreviations": {"MeCp": "methylcyclopentadienyl, C6H7"}, "face": "D0₂₃-ZrAl₃(110)", "about": "Part of a network of reactions for the thermal atomic layer deposition of ZrAl3 on itself. The slab was cut from the crystal at rev-vdW-DF2's lattice (a = 4.007, c = 17.296 Å), and is 8.6 Å thick, with its lowest 57% of atoms held and Al outermost. In rev-vdW-DF2 it had the lowest surface energy of 26 endings of 5 low-index faces that aren't polar, each in its smallest cell, at chemical potentials midway between those of the film's equilibria with its two neighbouring solids. In rev-vdW-DF2's tests of this slab with Cl, CO and an adatom, a finer k-mesh than the energies' moved an energy of adsorption by up to 0.03 eV (1.9%), a wider cell (where the site was the same) by 0.01 eV (0.7%), and more held layers by 0.05 eV (3.6%), where the percentages are of those energies' mean size. The film is taken to be this form of the crystal, though it may grow in another, or be amorphous.", "method": "Plane-wave PAW DFT in our DFT code. rev-vdW-DF2 made the structures and vibrations, from starts that learned potentials proposed, and r²SCAN+rVV10, optB88-vdW and RPBE are single points on those structures. optB88-vdW is close kin to rev-vdW-DF2, so their agreement shows little, and RPBE has no dispersion, so it binds large fragments too weakly. A star marks what is adsorbed. Each fragment is alone in its cell on a clean face, where a film that grows is crowded and rough. Energies are electronic, with no zero-point energy unless they say so. The slab is Al66Zr18, with its lowest 48 atoms held, in a cell of 1.47 nm² by 27.5 Å, with a dipole correction. Its k-mesh is 2×2 shifted for structures and 3×3 shifted for energies, which are extrapolated from a Gaussian smearing of 0.2 eV. Each energy had a search for lower electronic states. rev-vdW-DF2's also tested for a magnet, and the other methods have spin only where it found one. Wavenumbers are with the slab held still, so by the reduced mass the stretch of a bond to one of its atoms is too low, by up to about half where that atom is much the lighter. Reactants and products are each at their lowest found, and apart, from runs that aren't among those timed here. Atoms count as bonded within 1.22 times the sum of their covalent radii plus 0.1 Å, and hollows of different stacking aren't told apart.", "search": "The learned potential PET-MAD began 18 scans and 40 guesses with the bonds half made, and refined the lowest, which it also tried at 24 other places. Another learned potential climbed from 32 copies of the lowest tops. DFT tried 4 of the lowest paths, and a lower one may exist. Moves between sites and conformers are taken to be faster than the step. One calculator jumped between all these structures, which is the likely cause of any warning on its trajectory's energy.", "known_errors": ["Against 15 barriers of small molecules on Ru, Rh, Ir and NiAl, derived from measurements (three are those of functionals that match molecular beams, one of them RPBE), the mean absolute error was 0.41 eV (46% of the mean size) in rev-vdW-DF2, 0.50 (55%) in r²SCAN+rVV10, 0.35 (39%) in optB88-vdW and 0.16 (18%) in RPBE. On average rev-vdW-DF2 put the 7 from the gas 0.56 eV (77%) too low, the 5 splittings on the surface 0.29 eV (31%) too low and the 3 recombinations 0.28 eV (22%) too high. In rev-vdW-DF2, 29 differences between them of over 0.2 eV (0.87 on average) were 58% off, and 86% had the right sign. So rev-vdW-DF2 missed our pass mark (0.2 eV and 25%, with differences under 50% off and 85% right in sign). RPBE met it. Trends between faces are barely tested. No measured case had a halogen, a precursor or a large ligand, or was on Mo or a silicide.", "In all 26 whole reactions that were checked against tabulated enthalpies (of metal halides, carbonyls and RuO₄), all four methods put the way from the gaseous precursor to the film too far uphill, by a mean 1.6 to 1.9 eV a molecule (47% to 57% of the mean size). Their spread doesn't show this error, and how it's shared among the steps is unknown.", "A random 162 steps were searched again on PET-MAD alone, about three times as hard and from another seed. In rev-vdW-DF2 its top was over 0.1 eV lower (about 14% of a typical barrier) in 24, and that much higher in 11. Only 10 of the lower ones were converged saddles that lead to the products, and those were at most 0.5 eV lower.", "As a test of the program alone, VASP made r²SCAN+rVV10 single points on the same structures for 1099 steps of smaller fragments without spin. Its barriers differed from our DFT code's by a mean 0.004 eV (0.6% of their mean size), and by at most 0.03."], "outcome": "The top is a saddle that was converged on DFT's forces, with a negative curvature along its mode. DFT relaxations from its two sides gave the structures before and after it. Those could stop at 0.05 eV/Å, so either may be a shelf and no true minimum.", "top_above_the_reactants_eV": {"rev-vdW-DF2": 1.78, "r²SCAN+rVV10": 1.85, "optB88-vdW": 1.86, "RPBE": 1.92, "range": "0.14 eV, 8% of their mean size (0.08 eV without RPBE)"}, "reaction_energy_eV": {"rev-vdW-DF2": 0.59, "r²SCAN+rVV10": 0.61, "optB88-vdW": 0.61, "RPBE": 0.71, "range": "0.12 eV, 19% of their mean size (0.02 eV without RPBE)", "signs": "agree"}, "rates": {"about": "By transition-state theory, at kT/h over the highest in free energy of the top and the two sides, with no tunnelling, diffusion or count of equivalent paths. Where two fragments meet, a constant is per site, and is to be multiplied by both coverages. The adsorbate's atoms vibrate harmonically on a rigid slab, with imaginary modes and those under 50 cm⁻¹ raised to that, which understates the entropy of what is loosely bound.", "°C": [200, 300, 400], "forward": {"rev-vdW-DF2_zero_point_change_to_the_top_eV": -0.2, "rev-vdW-DF2_prefactor_over_the_top_at_300_°C_per_s": "1.4e+12", "log10_rate_constant_per_s": {"rev-vdW-DF2": [-4.7, -1.7, 0.4], "r²SCAN+rVV10": [-5.5, -2.4, -0.2], "optB88-vdW": [-5.5, -2.4, -0.2], "RPBE": [-6.2, -2.9, -0.6], "range": [1.5, 1.2, 1.0], "range_without_RPBE": [0.8, 0.7, 0.6]}}, "backward": {"rev-vdW-DF2_zero_point_change_to_the_top_eV": -0.06, "rev-vdW-DF2_prefactor_over_the_top_at_300_°C_per_s": "7.2e+12", "log10_rate_constant_per_s": {"rev-vdW-DF2": [0.8, 2.9, 4.5], "r²SCAN+rVV10": [0.2, 2.4, 4.0], "optB88-vdW": [0.2, 2.4, 4.0], "RPBE": [0.5, 2.7, 4.3], "range": [0.6, 0.5, 0.5], "range_without_RPBE": [0.6, 0.5, 0.5]}}}, "in_rev-vdW-DF2": {"apart": {"Zr(MeCp)*": "Zr to 5 Al", "Zr(cyclo[C(CH3)CHCCHCH])*": "Zr to 5 Al and 1 Zr; C to 1 Al", "H*": "H to 2 Al"}, "along_the_path": {"before": {"eV_against_the_top_on_the_structures_mesh": -1.75, "parting_C9–H10_Å": 1.09, "bonded": "Zr to 5 Al"}, "top": {"eV_against_the_top_on_the_structures_mesh": 0.0, "parting_C9–H10_Å": 1.62, "bonded": "Zr to 5 Al and 1 Zr; C to 1 Al; H to 2 Al"}, "after": {"eV_against_the_top_on_the_structures_mesh": -1.02, "parting_C9–H10_Å": 2.59, "bonded": "Zr to 5 Al and 1 Zr; C to 1 Al; H to 2 Al and 1 Zr"}}, "at_the_top": {"bonds_to_the_slab_Å": {"Zr1–Al(s)": [2.75, 2.89, 2.9, 2.92, 2.93], "Zr1–Zr(s)": [3.85], "C9–Al(s)": [2.1], "H10–Al(s)": [1.88, 1.94]}, "own_bonds_Å": {"Zr1–C6": 2.57, "C2–C6": 1.5, "Zr1–C7": 2.46, "C6–C7": 1.42, "Zr1–C9": 2.35, "C7–C9": 1.45, "Zr1–C11": 2.44, "C9–C11": 1.45, "Zr1–C13": 2.55, "C6–C13": 1.43, "C11–C13": 1.42}, "bader_charge_e": -0.41, "bader_charges_e": {"Zr1": 1.18, "C2": 0.03, "C6": -0.12, "C7": -0.18, "C9": -0.67, "C11": -0.17, "C13": -0.15}, "work_function_eV": {"clean": 4.21, "with_it": 3.83}, "d_band_centre_of_the_bonded_atoms_when_clean_eV": 1.24, "largest_move_of_a_slab_atom_Å": 0.39, "wavenumbers_cm-1": "1193i 59 80 104 126 143 149 175 183 314 337 350 399 594 623 639 677 750 783 818 827 929 965 976 1009 1015 1036 1157 1202 1263 1321 1365 1366 1434 1445 1458 2934 2987 3015 3112 3118 3124", "structure_Å": "Zr1 0.00 0.00 1.24; C2 -0.01 1.16 4.69; H3 -0.60 1.26 5.61; H4 0.24 2.18 4.35; H5 0.92 0.63 4.94; C6 -0.79 0.42 3.64; C7 -1.70 1.00 2.71; H8 -1.93 2.06 2.63; C9 -2.26 -0.05 1.88; H10 -3.54 -0.62 1.06; C11 -1.71 -1.29 2.39; H12 -1.98 -2.28 2.04; C13 -0.81 -0.99 3.44; H14 -0.24 -1.71 4.02; Zr(s) 2.08 1.81 -1.45; Al(s) 0.03 -0.13 -1.51; Al(s) 0.60 -2.61 0.12; Al(s) 2.62 -0.65 0.10; Al(s) -0.50 2.45 -0.21; Al(s) -2.53 0.42 -0.15; Al(s) -4.53 -1.66 -0.24"}}, "run_times": ["a search for a fragment's poses with the learned potential PET-MAD (98 atoms): 733 s on 16 vCPUs (AMD EPYC).", "a search for a step's saddles with the learned potential PET-MAD (98 atoms): 1,300 s on 16 vCPUs (Intel Xeon).", "rev-vdW-DF2 search for a saddle and its ends in our DFT code, with the learned potential PET-MAD choosing the steps, 2 runs (98 atoms): 698 to 902 s each on 16 vCPUs (AMD EPYC, Intel Xeon).", "rev-vdW-DF2 relaxation of a slab in our DFT code (84 atoms): 34 s on 16 vCPUs (Intel Xeon).", "rev-vdW-DF2 single point on a slab in our DFT code, with a search for lower electronic states, 3 runs (84 to 98 atoms): 20 to 602 s each on 16 vCPUs (AMD EPYC, Intel Xeon).", "r²SCAN+rVV10 single point on a slab in our DFT code, with a search for lower electronic states, 2 runs (84 to 98 atoms): 112 to 182 s each on 16 vCPUs (AMD EPYC, Intel Xeon).", "optB88-vdW single point on a slab in our DFT code, with a search for lower electronic states, 2 runs (84 to 98 atoms): 71 to 98 s each on 16 vCPUs (AMD EPYC, Intel Xeon).", "RPBE single point on a slab in our DFT code, with a search for lower electronic states, 2 runs (84 to 98 atoms): 30 to 58 s each on 16 vCPUs (AMD EPYC).", "searches for saddles and their ends with a learned potential, and not DFT (98 atoms): 18 s on one shared H100.", "rev-vdW-DF2 force constants of an adsorbate by finite differences in our DFT code, 3 runs (98 atoms): 285 to 586 s each on 16 vCPUs (AMD EPYC, Intel Xeon)."]}